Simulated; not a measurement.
{"formula": "Na2CdUCl8", "space_group": "P2/m", "property": "electric field gradients and quadrupole couplings", "method": {"name": "r²SCAN+U (U = 1 eV on uranium)", "program": "our DFT code", "known_error": "In our tests on 74 crystals, none a known magnet or with a U, 83 quadrupole couplings lay typically 10% from the measured ones, but small ones can be far off, and in four salts with nearly degenerate d orbitals Fe's Mössbauer splittings were mostly 1.6 to 3 times too large."}, "notes": ["The gradients are for atoms at rest. Vzz is the tensor's principal value of largest size. A coupling is the size of eQVzz/h, for the isotope's tabulated quadrupole moment Q (Stone, IAEA, INDC(NDS)-0833, 2021). A site's number counts its element's sites in the structure's order.", "Spin–orbit coupling is left out, which can move the gradients at and beside U. In our tests it moved some heavy elements' by next to nothing, and Bi's in Bi₂Se₃ by over half.", "The gradients are those of the magnetic state, whose order, uneven filling of the orbitals or slight distortion can give a site a gradient or an asymmetry that the structure's symmetry forbids. Where it makes a site's atoms differ, the largest is given. An NQR line leaves out the hyperfine field of that order, which would split it.", "The remaining notes are on the crystal's structure and ground state.", "The ground state's moments on uranium are the spins alone, without the orbital moments that spin–orbit coupling brings. The real moments on uranium, and their order, may be quite different, or they may vanish.", "In our tests on UO₂, CeO₂ and CeF₃, the gap in r²SCAN+U was about 1 to 3 eV too narrow (against the measured gaps in Chen and Kaltsoyannis, J. Phys. Chem. C 126, 11426, 2022; Lukens et al., Chemical Science, 2023; and Itoh et al., Journal of Luminescence, 2009).", "r²SCAN+U can choose the wrong magnetic order, or give one to a crystal that really has none."], "caution": "The crystal's structure or ground state is in some doubt; see the notes after the results.", "structure": {"cell": {"a": 6.246, "b": 8.235, "c": 6.459, "beta": 93.94}, "sites": [["Na", "2i", 0, 0.2357, 0], ["Cd", "1g", 0.5, 0, 0.5], ["U", "1h", 0.5, 0.5, 0.5], ["Cl", "2m", 0.2491, 0, 0.19], ["Cl", "2n", 0.2343, 0.5, 0.1694], ["Cl", "4o", 0.2732, 0.2636, 0.6594]], "relaxed_in": "r²SCAN+U (U = 1 eV on uranium)", "starting_structure": "a calculated one from the Alexandria database"}, "values": {"sites": {"Na": {"Vzz_1e21_V_per_m2": 0.52, "asymmetry": 0.19, "isotope": "23Na", "quadrupole_coupling_size_MHz": 1.32, "highest_NQR_line_MHz": 0.662}, "Cd": {"Vzz_1e21_V_per_m2": -16.9, "asymmetry": 0.22}, "U": {"Vzz_1e21_V_per_m2": null}, "Cl1": {"Vzz_1e21_V_per_m2": 13.1, "asymmetry": 0.23, "Vzz_axis": "towards a neighbouring Cd", "isotope": "35Cl", "quadrupole_coupling_size_MHz": 25.9, "highest_NQR_line_MHz": 13.1}, "Cl2": {"Vzz_1e21_V_per_m2": 4.57, "asymmetry": 0.41, "Vzz_axis": "towards a neighbouring U", "isotope": "35Cl", "quadrupole_coupling_size_MHz": 9.02, "highest_NQR_line_MHz": 4.64}, "Cl3": {"Vzz_1e21_V_per_m2": -5.96, "asymmetry": 0.27, "Vzz_axis": "at 86° to its shortest bond (to U)", "isotope": "35Cl", "quadrupole_coupling_size_MHz": 11.8, "highest_NQR_line_MHz": 5.96}}}, "ground_state": {"method": "r²SCAN+U", "program": "our DFT code", "energy_above_hull_meV_per_atom": 29, "magnetic_order": "ferromagnetic", "kind_of_order_is_decided_in_this_method": false}, "repeats": [{"of": "a calculation of field gradients", "report": ["Where the record gives no value, any figure that this repeat has for it isn't a value either.", "Electric field gradients at Cl, by VASP in r²SCAN+U, for the crystal at rest. Vzz is the tensor's principal value of largest size, in 10²¹ V/m², and η its asymmetry. C_Q is the size of eQVzz/h, for ³⁵Cl, which has spin 3/2 and Q = −81.7 mb. Every atom is held where it was in our DFT code's calculation of the field gradients.", "Cl1: Vzz = +12.7 towards a neighbouring Cd and η = 0.22, so ³⁵Cl has C_Q = 25.2 MHz and its NQR line at 12.7 MHz.", "Cl2: Vzz = +4.17 towards a neighbouring U and η = 0.45, so ³⁵Cl has C_Q = 8.24 MHz and its NQR line at 4.26 MHz.", "Cl3: Vzz = −5.69 at 86° to its shortest bond (to U) and η = 0.24, so ³⁵Cl has C_Q = 11.2 MHz and its NQR line at 5.68 MHz.", "Of these sites Cl1 counts, since its gradient is the largest.", "Vzz at other sites: Na +0.55, Cd −15.0, U +11.2. Vzz at U is unsure, since the f shell may be partly filled, and this calculation can't be relied on for which of its orbitals are filled.", "Spin–orbit coupling is left out, which can move the gradients at and beside U.", "VASP can't search for the lowest filling of the f orbitals, so it was started from the one that our DFT code found, and kept that.", "In our tests in r²SCAN, gradients of over 10²¹ V/m² differed between the two codes by 2.5% in the median, and by 14% or more at one site in ten.", "The number of sites follows from the structure, which the repeat holds, so it isn't checked."], "run_times": {"this_calculation": ["Our DFT code, r²SCAN+U single point, 4 runs (12 atoms, spin-polarised): from 25 s (16 k-points, light settings) to 2.6 min (36 k-points) on 4 vCPUs (Intel Xeon), summing to 4.7 min.", "Our DFT code, r²SCAN+U single point (12 atoms, 120 k-points, spin-polarised): 49 s on 16 vCPUs (Intel Xeon).", "Our DFT code, r²SCAN+U search for the lowest filling of the orbitals, 2 runs (12 atoms, 8 k-points, spin-polarised, light settings): 25 s to 2.0 min each on 4 vCPUs (Intel Xeon)."]}}], "notes_on_the_results": {"notes": ["In 10²¹ V/m², Vzz comes out as +15.5 (asymmetry 0.26) at U. That isn't given as a value, since the f shell may be partly filled, and this calculation can't be relied on for which of its orbitals are filled.", "By Löwdin's projections, Cl1's p orbital along the axis of Vzz holds 1.79 electrons, and the two across it 1.97 each on average; Cl2's p orbital along the axis of Vzz holds 1.74 electrons, and the two across it 1.86 each on average; Cl3's p orbital along the axis of Vzz holds 1.88 electrons, and the two across it 1.80 each on average. These counts move charge from anions to cations, so they compare only between sites with like neighbours, and to about 0.03 electron. In our tests an imbalance of under 0.2 electron followed the gradient poorly.", "The remaining notes are on the crystal's structure and ground state.", "The magnetic order is undecided, since the lowest states are too close to rank with confidence.", "The electrons with a U may settle in several states, and this is the lowest that a search found in this cell."]}, "run_times": {"this_property": ["Our DFT code, r²SCAN+U single point with electric field gradients (12 atoms, 128 k-points, spin-polarised): 45 s on 16 vCPUs (Intel Xeon).", "Our DFT code, r²SCAN+U single point (12 atoms, 128 k-points, spin-polarised): 19 s on 16 vCPUs (AMD EPYC).", "Together these used 17 vCPU-minutes."]}}